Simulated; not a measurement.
{"formula": "Sc6RhTe2", "space_group": "P-62m", "property": "phonon spectrum", "method": {"name": "harmonic phonons by finite displacements in r²SCAN", "program": "Our DFT code for the forces and phonopy 4.13 for the interpolation, with our own scripts for the force constants and sums", "known_error": "In our tests of r²SCAN, 11 of 136 crystals with a measured structure had an imaginary mode, and in 7 crystals whose lowest mode was at 20i to 73i cm⁻¹, VASP's lay within 9 cm⁻¹ of it."}, "notes": ["The force constants are from frozen waves at 6 distinct wavevectors, on a superlattice that is at least 15 Å across.", "The electrons are smeared by 0.15 eV, which weakens any anomaly that comes from the Fermi surface.", "The zone's boundary is listed only where a wave doubles the cell.", "The k-points can move a metal's low modes far: in our tests a denser mesh raised one by half in one metal, and made a large imaginary one real in another.", "The spectrum is that of this magnetic state, and weak moments that the real metal lacks could hide an instability.", "The dispersion's lines are in the reciprocal axes of the conventional cell, and run from Γ up to the wave that doubles the primitive cell. A point with * is interpolated, which is least sure for the lowest branches, and can make a real mode imaginary.", "A negative frequency is an imaginary one.", "The values leave out spin–orbit coupling."], "caution": "Some of these results are doubtful; see the notes after them.", "structure": {"cell": {"a": 7.769, "c": 3.795}, "sites": [["Sc", "3f", 0.391, 0, 0], ["Sc", "3g", 0.7591, 0, 0.5], ["Rh", "1a", 0, 0, 0], ["Te", "2d", "1/3", "2/3", 0.5]], "relaxed_in": "r²SCAN", "starting_structure": "a measured one from the Crystallography Open Database"}, "values": {"has_imaginary_modes": true, "most_imaginary_frequency_cm-1": -58, "most_imaginary_at": "M", "highest_frequency_cm-1": 262, "optical_frequencies_at_gamma_cm-1": [-27, -27, 97, 98, 98, 105, 136, 136, 146, 147, 152, 152, 162, 180, 180, 188, 188, 193, 193, 199, 204, 226, 226, 258], "frequencies_at_zone_boundary_cm-1": {"M": [-58, -27, 70, 72, 74, 76, 95, 97, 105, 123, 139, 142, 142, 149, 152, 155, 164, 172, 186, 192, 197, 200, 202, 219, 219, 221, 259], "L": [45, 54, 85, 95, 102, 108, 108, 111, 117, 120, 135, 136, 147, 151, 168, 169, 170, 181, 189, 194, 197, 201, 209, 217, 220, 229, 247], "A": [48, 48, 77, 96, 96, 100, 111, 111, 122, 134, 134, 139, 154, 154, 171, 171, 172, 183, 186, 186, 188, 188, 208, 226, 226, 227, 248]}, "dispersion_cm-1": {"(ζ, 0, 0)": {"ζ = 0": [-27, -27, 0, 0, 0, 97, 98, 98, 105, 136, 136, 146, 147, 152, 152, 162, 180, 180, 188, 188, 193, 193, 199, 204, 226, 226, 258], "ζ = 1/4*": [-48, -30, 39, 43, 64, 94, 94, 97, 101, 132, 136, 144, 147, 149, 151, 159, 173, 176, 188, 189, 195, 197, 200, 210, 223, 224, 259], "ζ = 1/2": [-58, -27, 70, 72, 74, 76, 95, 97, 105, 123, 139, 142, 142, 149, 152, 155, 164, 172, 186, 192, 197, 200, 202, 219, 219, 221, 259]}, "(ζ, ζ, 0)": {"ζ = 0": [-27, -27, 0, 0, 0, 97, 98, 98, 105, 136, 136, 146, 147, 152, 152, 162, 180, 180, 188, 188, 193, 193, 199, 204, 226, 226, 258], "ζ = 1/3*": [-48, -48, 78, 80, 80, 84, 85, 85, 111, 130, 130, 141, 141, 149, 154, 157, 167, 167, 186, 186, 200, 200, 201, 219, 219, 220, 259], "ζ = 1/2": [-58, -27, 70, 72, 74, 76, 95, 97, 105, 123, 139, 142, 142, 149, 152, 155, 164, 172, 186, 192, 197, 200, 202, 219, 219, 221, 259]}, "(0, 0, ζ)": {"ζ = 0": [-27, -27, 0, 0, 0, 97, 98, 98, 105, 136, 136, 146, 147, 152, 152, 162, 180, 180, 188, 188, 193, 193, 199, 204, 226, 226, 258], "ζ = 1/4": [34, 34, 72, 72, 88, 103, 104, 104, 109, 129, 129, 137, 158, 158, 161, 170, 170, 175, 188, 188, 193, 193, 201, 209, 228, 228, 262], "ζ = 1/2": [48, 48, 77, 96, 96, 100, 111, 111, 122, 134, 134, 139, 154, 154, 171, 171, 172, 183, 186, 186, 188, 188, 208, 226, 226, 227, 248]}}, "density_of_states": {"bin_width_cm-1": 20, "percent_of_modes": [0, 2, 4, 4, 10, 10, 10, 11, 12, 15, 9, 6, 3, 0], "percent_imaginary": 3.2}, "mean_frequency_cm-1": null, "zero_point_energy_meV_per_atom": null, "vibrational_entropy_J_per_K_mol_atoms": null, "isochoric_heat_capacity_J_per_K_mol_atoms": null}, "ground_state": {"method": "r²SCAN", "program": "our DFT code", "energy_above_hull_meV_per_atom": 0, "magnetic_order": "ferromagnetic", "kind_of_order_is_decided_in_this_method": false}, "notes_on_the_results": {"notes": ["The imaginary modes weren't calculated again with more k-points, although too few can make one where the bands are steep.", "There are imaginary modes at 2 of the 6 wavevectors that were calculated. The lowest calculated mode is 58i cm⁻¹ at M. It has 73% of its kinetic energy on Rh and 21% on Sc, and moves the atoms mostly perpendicular to c. Rh moves furthest. So in r²SCAN the crystal would distort at 0 K, but that functional can invent such a mode in a magnetic metal. In our test it gave a stable ferromagnet (hcp Co) a mode of about 250i cm⁻¹ in two codes, where PBEsol has a real one at 266 cm⁻¹.", "The sums over the modes don't count as values, since they need every mode to be real. With every imaginary mode, which is 3.2% of all, taken as a real one of the same size, the sums over the zone give a mean frequency of 148 cm⁻¹, a zero-point energy of 27.5 meV per atom, and at 298 K an entropy of 36.8 and a heat capacity of 23.8 J/(K·mol of atoms). The lowest gap in the spectrum runs from 230 to 247 cm⁻¹.", "The forces are those of its calculated ferromagnetic order at 0 K.", "The remaining notes are on the crystal's structure and ground state.", "The magnetic order is undecided, since the lowest states are too close to rank with confidence. DFT often gives a metal weak moments that the real one lacks, so this one's may not be real."]}, "run_times": {"this_property": ["Our DFT code, r²SCAN single point, 29 runs (spin-polarised): from 64 s (9 atoms, 768 k-points) to 20 min (18 atoms, 384 k-points) on 16 vCPUs, summing to 4.8 h.", "Our DFT code, r²SCAN single point, 11 runs (36 atoms, 192 k-points, spin-polarised): 7.9 to 16 min each on 32 vCPUs (Intel Xeon), summing to 2.0 h.", "phonopy, phonon spectrum and thermal properties from given force constants (9 atoms): 1 s on 4 vCPUs (AMD EPYC).", "phonopy, phonon density of states from given force constants (9 atoms): 2 s on 4 vCPUs (AMD EPYC).", "phonopy, phonon dispersion from given force constants (9 atoms): 1 s on 4 vCPUs (AMD EPYC).", "Together these used 142 vCPU-hours."]}}